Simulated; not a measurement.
{"property": "adsorption energy", "adsorbate": "CO", "adsorbate_name": "carbon monoxide", "adsorbate_formula": "CO", "surface": "Mo(110), with half a layer of O in threefold hollows (2×1)", "series": ["Adsorption of light diatomic gases on Mo(110), with half a layer of O in threefold hollows (2×1), changing the molecule", "Adsorption of CO on metals with adsorbed O, changing the metal, with its usual cover of O", "Adsorption of CO on the metals, nitrides and oxides that meet in selective deposition, changing the surface"], "definition": "The energy of the slab with one adsorbate, less those of the relaxed clean slab and the free adsorbate, so that a negative one means binding. It has no zero-point, thermal or spin–orbit term.", "method": "Plane-wave PAW DFT, with a dipole correction and Gaussian smearing of 0.2 eV, extrapolated to none. r²SCAN+rVV10 relaxed the slabs at a cutoff of 570 eV with a Γ-centred 3×3 mesh. rev-vdW-DF2, vdW-DF2 and RPBE each relaxed the lowest structure and its references again, with no search of its own (so a looser form may be lower in it) and with the slab scaled to its own lattice, at 510 eV (570 for vdW-DF2). The free adsorbate is in a box, at Γ with 0.01 eV of smearing. The DFT code's cutoffs are the middle of a smooth edge, and its single points have its search for lower electronic states. The slab's runs have no spin.", "slab": "The slab was cut from the bulk crystal, with 4 atomic layers. The lowest 2 are held at the bulk's places. Its cell has 64 Mo and 8 O, and one adsorbate on one side, which is 0.89 per nm².", "search": "The learned potential PET-MAD with D3 and another learned potential proposed poses from 208 starts and 24 further moves. DFT took a few steps in 10 trials, and went on to relax 4. The search was for the whole molecule, and didn't look for its reactions, whose products may lie much lower. Starts were put in contact, so a barrier may lie between the gas and a structure here.", "known_errors": "This sort of face wasn't checked against measurements. On others r²SCAN+rVV10 mostly bound small adsorbates too strongly, with mean errors of 23% for atoms, radicals and CO on bare metals, 31% for other molecules there and 41% on bare conducting compounds. Against the RPA on its own structures, on Cu, Ru, Mo and TiN, r²SCAN+rVV10 bound molecules more strongly by 0.42 eV on average (44%, in 38 cases), and atoms and radicals by 0.45 eV (12%, in 17). rev-vdW-DF2 did so by 21% and 13%. In 70 random cases, two searches that were at least as thorough as this one differed by over 0.05 eV in five (by up to 1.2 eV, or about 50%), and in a sixth only one of them found a minimum with the molecule whole. So a lower structure is missed in a few per cent or more. In 25 cases, 1.3 to 2 times the area moved the energy by 0.02 eV on average (1%), and 0.19 at most. On ten metallic faces two more held layers moved CO's and O's energies by 0.06 eV on average (2%), and by 0.13 at most.", "notes": ["The pattern of O is borrowed from W(110)."], "adsorption_energy_eV": {"r²SCAN+rVV10": -1.37, "rev-vdW-DF2": -1.27, "vdW-DF2": -0.83, "RPBE": -0.84}, "agreement": "The 4 functionals agree on the sign. They span 0.54 eV, or 39% of r²SCAN+rVV10's value.", "log10_of_the_desorption_rate_per_s": {"about": "Only an estimate, which takes the binding energy for the barrier. Its prefactor of 1e15 per second is assumed, and could be off by two or three powers of ten. Each 0.1 eV of error in the energy is about another, and r²SCAN+rVV10 mostly binds too strongly, so the true rate is probably higher, and may lie outside the range. A reaction may come first.", "150 °C": {"r²SCAN+rVV10": -1, "range_over_the_functionals": [-1, 5]}, "300 °C": {"r²SCAN+rVV10": 3, "range_over_the_functionals": [3, 8]}}, "in_r²SCAN+rVV10": {"geometry": {"about": "A bond here is a distance within 0.4 Å of the sum of two covalent radii, or 0.3 Å with H.", "binding": "Its C is bonded to 2 Mo of the surface.", "bonds_to_the_surface": {"adsorbate C to surface Mo (which had 1 O among its neighbours)": {"ang": [2.01], "bond_index_ICOBI": [0.82]}, "adsorbate C to surface Mo (which had 2 O among its neighbours)": {"ang": [2.54], "bond_index_ICOBI": [0.2]}}, "height_of_its_lowest_C_over_the_outermost_O_ang": 0.65, "its_most_changed_bonds_free_and_adsorbed_ang": {"C–O": [[1.126, 1.158]]}, "largest_move_in_the_slab_but_for_H_ang": {"O": 0.18}, "shortest_distance_to_its_periodic_images_ang": 10.55}, "parts_of_the_energy_eV": {"straining_the_slab": 0.27, "straining_the_adsorbate": 0.06, "joining_the_two_in_those_shapes": -1.7}, "rVV10's_term_within_the_whole_eV": -0.19, "bader_charges_e": {"net_on_the_adsorbate's_atoms": -0.43, "at_its_closest_bonds_before_and_after": {"surface Mo (which had 1 O among its neighbours)": [0.37, 0.64], "adsorbate C": [1.21, 0.7], "surface Mo (which had 2 O among its neighbours)": [0.62, 0.7]}}, "dipole_of_the_free_adsorbate_debye": 0.18, "work_function_clean_and_covered_eV": [5.17, 5.4], "d_band_centre_of_the_clean_site_from_the_fermi_level_eV": {"Mo": -0.37}, "vibrations": {"about": "Harmonic and unscaled. The slab is fixed. Modes against the surface are rough, and those under 100 cm⁻¹ aren't listed.", "free_per_cm": [2196], "adsorbed_per_cm": [1927, 432, 386, 329, 117], "change_of_zero_point_energy_on_adsorption_eV": 0.06}, "other_relaxed_structures": [{"binding": "Its C is bonded to 3 Mo of the surface; its O is bonded to 2 Mo of the surface. Within the slab 2 Mo–O bonds opened and 2 Mo–O bonds formed.", "closest_bonds": ["adsorbate C to surface Mo (which had 1 O among its neighbours), 1.97 Å", "adsorbate C to surface Mo (which had 2 O among its neighbours), 2.28 Å"], "energy_from_the_same_zero_eV": -1.26}], "structure": {"about": "In Å, from the slab's nearest atom, with z along the outward normal.", "cell_ang": [[10.891, 0.0, 0.0], [-3.63, 10.268, 0.0], [0.0, 0.0, 25.0]], "adsorbate": ["C -1.00 0.52 1.67", "O -1.40 0.78 2.72"], "nearest_atoms_of_the_slab": ["Mo 0.00 0.00 0.00", "Mo -2.65 -0.14 -0.15", "O 1.59 0.85 1.07", "Mo -0.90 2.56 -0.18", "O -4.04 0.83 1.01", "O -3.13 -1.77 1.01", "O 0.54 3.39 1.01", "Mo -3.50 2.45 -0.11", "Mo -1.67 -2.69 -0.09", "Mo 1.96 2.44 -0.12"]}}, "as_the_other_functionals_relaxed_it": {"rev-vdW-DF2": {"lattice_longer_by_percent": 0.1, "bond_from_its_C_to_Mo_ang": 2.02}, "vdW-DF2": {"lattice_longer_by_percent": 2.7, "binding": "Its C is bonded to 1 Mo of the surface.", "bond_from_its_C_to_Mo_ang": 2.1}, "RPBE": {"lattice_longer_by_percent": 1.0, "binding": "Its C is bonded to 1 Mo of the surface.", "bond_from_its_C_to_Mo_ang": 2.04}}, "orbital_levels_from_the_vacuum_eV": {"about": "An empty level within 1.2 eV of the vacuum is left out.", "r²SCAN+rVV10": {"free_adsorbate": {"highest_filled": -9.43, "lowest_empty": -1.61}}}, "runs_below": "They are those on the slab with its adsorbate, and any that ran out of memory. The references' had like inputs, and are left out with their warnings. The first steps were stopped after six on purpose, which the DFT code can call a failure.", "run_times": ["relaxations with a learned potential, and not DFT (74 atoms): 15 s on one shared H100.", "search for poses with the learned potential PET-MAD-S 1.6.0 and D3 (74 atoms): 482 s on 16 vCPUs (AMD EPYC).", "r²SCAN+rVV10 first steps from several poses in the DFT code, 3 runs (74 atoms): 1,154 to 2,072 s each on 8 vCPUs (AMD EPYC).", "r²SCAN+rVV10 relaxation, 3 runs (74 atoms): 338 to 902 s each on 8 vCPUs (AMD EPYC).", "r²SCAN+rVV10 forces at displaced structures, for vibrations, in the DFT code (74 atoms): 2,314 s on 8 vCPUs (AMD EPYC).", "run in the DFT code that needed more memory, 2 runs: 453 to 626 s each on 8 vCPUs (AMD EPYC).", "r²SCAN+rVV10 single point (74 atoms): 423 s on 16 vCPUs (AMD EPYC).", "r²SCAN+rVV10 single point (74 atoms): 571 s on 8 vCPUs (AMD EPYC).", "rev-vdW-DF2 relaxation (74 atoms): 370 s on 8 vCPUs (AMD EPYC).", "rev-vdW-DF2 single point (74 atoms): 158 s on 8 vCPUs (AMD EPYC).", "vdW-DF2 relaxation (74 atoms): 1,291 s on 8 vCPUs (AMD EPYC).", "vdW-DF2 single point (74 atoms): 155 s on 8 vCPUs (AMD EPYC).", "RPBE relaxation (74 atoms): 444 s on 8 vCPUs (AMD EPYC).", "RPBE single point (74 atoms): 151 s on 8 vCPUs (AMD EPYC)."]}